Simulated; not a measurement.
{"material": "amorphous SiO₂/largely crystalline HfO₂ with an oxide layer of 75% Pb and 25% Th", "family": "dipole layers between amorphous silica and largely crystalline hafnia", "design": {"dopant": "Pb", "codopant": "Th", "share": 25}, "added_cations_1e14_per_cm2": {"Pb": 5.44, "Th": 1.81}, "method": "Learned potentials made this structure. NEP89 quenched the two films, and PET-MAD relaxed them, and then, with every mass set to 25 u, melted the middle of the stack at 5000 K, held it at 3200 K for 4.5 ps, cooled it to 1400 K in 9 ps and then to 100 K, and relaxed it. r²SCAN at 500 eV (PAW, Γ point, dipole correction) then relaxed it for up to 12 steps, towards 0.12 eV/Å. Atoms tagged 0 stayed where the potentials put them, and those tagged 2 moved as one body. The undoped stacks' and crystalline oxides' values were calculated beforehand in the DFT code, with the same PAW files. A threshold shift is the vacuum step of a blank, which is the same stack with a layer of HfO₂, less this stack's.", "check_against_measurements": "This method missed its check: for six elements, differences between mean shifts were 0.32 V off, where 0.25 was allowed and predicting no change gives 0.44. That supports a large change's direction, and not its size. The other quantities are unchecked. No measured shift was compared for Pb. No measured shift was compared for Th.", "limits": "There is no silicon channel, gate metal or fixed charge, and the layer was put at the interface by hand. The potentials have no explicit long-range electrostatics. PET-MAD's energies favour large dipoles more than r²SCAN's do, so it probably exaggerates differences between layers. The slab's free faces can set its gap. The melt's height is fixed by an assumed volume for each oxide, which the added thickness mostly repeats.", "note": "This is one small glass. Its step scatters from glass to glass by 0.6 to 1.2 V, depending on the layer, so only the mean of many is a prediction. A state's shares are as the DFT code divides it among the atoms, and another division would give other shares.", "zero_of_the_shifts": "The blank only adds HfO₂ to HfO₂, which should shift nothing, yet its vacuum step lies 0.26 ± 0.05 V from that of the stack with no layer, for an unknown cause. So the zero of these shifts is unsure by about that much, and those from the blank were mostly more negative than the measured ones.", "threshold_shift_of_all_cells_V": {"mean": -0.705, "standard_error": 0.078, "cells": 128, "mean_from_the_stack_with_no_layer": -0.44}, "r2SCAN": {"vacuum_step_hafnia_less_silica_eV": -1.84, "slab_gap_eV": 3.684, "highest_filled_state_shares": {"O": 0.94, "Si": 0.04, "Hf": 0.0, "Pb": 0.03, "Th": 0.0}, "lowest_empty_state_shares": {"O": 0.41, "Si": 0.01, "Hf": 0.07, "Pb": 0.48, "Th": 0.02}, "threshold_shift_V": 0.418, "largest_force_left_eV_per_angstrom": 0.415, "dopants": {"Pb": {"effective_coordination_number": 2.75, "oxygen_bond_angstrom": 2.307, "share_of_its_oxygens_on_Si": 0.53, "share_of_its_oxygens_on_Hf": 0.47}, "Th": {"effective_coordination_number": 5.83, "oxygen_bond_angstrom": 2.335, "share_of_its_oxygens_on_Si": 0.31, "share_of_its_oxygens_on_Hf": 0.77}}, "Si_O_Si_bridges": 42, "oxygens_on_one_Si": 12, "O_O_bonds": 0}, "structure_from_the_learned_potentials": {"cell_angstrom": [10.5, 10.5, 30.0], "elements": "O O Si O O O O O O Si Si O Si Si Si O O O Si O O O Si O O O Si Si O O Si O O O Si O Si O O Si O O O O O Si O Si O Si Si O O Si Si Si O O O O O Si O O O O Si Si O O O O Hf Hf O Hf O O Hf O Hf O O Hf Hf O Hf O Hf O O O O O O Hf O O O O O Hf O Hf O O Hf Hf O O Hf O O O O O O O O O Hf O O O O Hf O O Hf Hf Hf O O Hf O Hf Hf O O O O O Hf O Pb Th Pb Pb O Pb Pb O O O Pb O O O O O Th O", "tags": "100001000111110101000100000111101001000111011101100111001001000100101010111212121111222121222211111122111121212122212122121122121111222222221122111111111111111111", "positions_angstrom": [[5.274, 4.353, 10.389], [2.27, 1.735, 8.561], [4.449, 5.534, 6.363], [8.019, 7.15, 5.37], [8.524, 3.012, 6.595], [0.675, 4.354, 10.619], [5.318, 6.712, 5.622], [0.569, 9.319, 8.81], [6.514, 10.289, 7.861], [3.166, 0.831, 9.636], [9.164, 5.994, 14.439], [5.904, 8.847, 10.003], [9.108, 3.304, 13.017], [1.417, 6.86, 15.369], [6.81, 8.898, 8.678], [7.097, 8.274, 20.19], [5.598, 1.404, 5.998], [8.352, 9.01, 9.32], [6.651, 0.181, 6.262], [6.735, 7.722, 7.568], [9.37, 0.597, 8.014], [1.27, 8.319, 16.124], [8.494, 4.187, 7.708], [1.124, 5.967, 8.486], [9.398, 8.479, 7.061], [2.342, 7.92, 7.339], [1.857, 1.486, 6.973], [9.558, 4.179, 10.265], [4.647, 1.247, 9.998], [4.949, 6.834, 11.208], [4.073, 5.737, 14.295], [7.057, 4.287, 8.408], [9.461, 7.205, 17.663], [2.818, 5.676, 6.269], [5.484, 4.293, 8.752], [0.007, 2.622, 13.462], [4.62, 2.615, 6.495], [8.17, 0.663, 5.826], [8.886, 5.684, 7.291], [5.261, 8.387, 11.419], [9.214, 4.955, 13.184], [6.453, 8.835, 15.278], [1.88, 10.378, 6.741], [8.838, 5.238, 15.812], [8.97, 3.123, 11.363], [1.416, 5.763, 10.08], [4.791, 5.529, 7.958], [4.289, 5.393, 11.229], [3.939, 9.206, 11.834], [1.972, 9.331, 7.974], [1.638, 6.504, 7.019], [8.846, 5.604, 10.3], [1.42, 5.572, 16.351], [6.55, 7.782, 14.092], [9.27, 1.555, 6.691], [6.573, 7.714, 5.948], [0.957, 7.009, 10.934], [0.367, 1.914, 6.414], [4.869, 4.063, 5.763], [2.283, 0.007, 13.656], [4.868, 2.918, 8.097], [9.285, 6.987, 6.409], [3.149, 9.836, 8.966], [4.023, 4.975, 12.784], [9.59, 3.572, 8.736], [6.321, 9.27, 5.476], [3.313, 0.098, 12.435], [9.541, 9.507, 8.317], [2.432, 0.777, 11.152], [3.066, 2.214, 6.176], [2.953, 5.342, 10.353], [0.346, 6.641, 6.018], [1.927, 2.96, 20.364], [8.115, 4.349, 20.49], [10.026, 0.517, 21.036], [3.12, 0.714, 23.092], [7.452, 1.615, 18.335], [8.369, 9.805, 22.614], [3.348, 8.61, 18.292], [6.618, 7.4, 24.627], [8.568, 9.542, 20.554], [6.438, 3.297, 20.299], [0.027, 8.597, 20.175], [9.51, 1.564, 18.401], [10.119, 5.961, 23.104], [3.115, 4.587, 24.577], [8.372, 3.297, 24.2], [2.429, 2.365, 16.193], [4.87, 8.548, 24.198], [1.786, 9.882, 18.396], [1.37, 7.077, 22.811], [4.868, 1.832, 22.807], [4.87, 7.08, 22.809], [3.117, 9.838, 24.56], [8.978, 9.992, 18.686], [3.458, 3.831, 17.21], [4.76, 2.36, 17.661], [2.845, 1.006, 21.046], [2.783, 6.731, 14.45], [8.089, 5.2, 18.722], [10.118, 7.4, 24.626], [3.119, 5.96, 23.104], [4.744, 10.255, 19.116], [4.834, 4.914, 20.292], [6.581, 5.755, 21.012], [1.039, 1.573, 19.267], [6.618, 5.964, 23.101], [5.268, 9.076, 20.596], [10.123, 2.147, 24.62], [4.123, 4.645, 15.459], [8.369, 8.551, 24.198], [4.678, 5.044, 18.353], [8.374, 4.556, 22.621], [1.373, 1.831, 22.802], [1.365, 9.803, 22.613], [4.785, 7.605, 19.253], [6.622, 9.843, 24.57], [2.835, 8.723, 20.505], [4.875, 9.804, 22.614], [10.124, 4.589, 24.578], [5.72, 1.684, 19.263], [3.119, 2.144, 24.627], [9.615, 3.23, 19.726], [10.306, 5.871, 20.877], [4.865, 4.553, 22.621], [4.869, 3.296, 24.202], [6.67, 0.275, 20.886], [6.62, 4.59, 24.572], [0.025, 8.802, 17.868], [1.43, 7.016, 20.483], [1.41, 10.32, 20.396], [3.068, 5.839, 20.977], [8.368, 7.08, 22.809], [10.121, 0.712, 23.094], [6.619, 2.15, 24.623], [1.37, 8.547, 24.198], [6.619, 0.714, 23.095], [3.122, 7.397, 24.63], [10.119, 9.841, 24.569], [8.371, 1.831, 22.807], [10.357, 0.182, 16.834], [9.59, 2.933, 16.988], [1.372, 3.296, 24.2], [1.37, 4.552, 22.618], [7.003, 7.047, 18.07], [1.834, 0.369, 15.878], [7.515, 3.332, 16.018], [9.376, 7.384, 11.421], [5.437, 6.61, 14.243], [5.469, 0.226, 15.646], [1.834, 2.98, 12.433], [6.362, 8.51, 12.613], [4.554, 1.033, 12.946], [1.876, 4.068, 18.687], [6.08, 1.791, 11.517], [7.83, 2.752, 13.808], [1.709, 7.234, 18.542], [0.092, 6.767, 14.399], [8.023, 7.094, 14.056], [3.776, 9.585, 16.55], [10.274, 5.008, 17.837], [3.867, 3.12, 20.213]]}, "structure_after_r2SCAN": {"cell_angstrom": [10.5, 10.5, 30.0], "elements": "O O Si O O O O O O Si Si O Si Si Si O O O Si O O O Si O O O Si Si O O Si O O O Si O Si O O Si O O O O O Si O Si O Si Si O O Si Si Si O O O O O Si O O O O Si Si O O O O Hf Hf O Hf O O Hf O Hf O O Hf Hf O Hf O Hf O O O O O O Hf O O O O O Hf O Hf O O Hf Hf O O Hf O O O O O O O O O Hf O O O O Hf O O Hf Hf Hf O O Hf O Hf Hf O O O O O Hf O Pb Th Pb Pb O Pb Pb O O O Pb O O O O O Th O", "tags": "100001000111110101000100000111101001000111011101100111001001000100101010111212121111222121222211111122111121212122212122121122121111222222221122111111111111111111", "positions_angstrom": [[5.335, 4.277, 10.377], [2.27, 1.735, 8.561], [4.449, 5.534, 6.363], [8.019, 7.15, 5.37], [8.524, 3.012, 6.595], [0.722, 4.278, 10.602], [5.318, 6.712, 5.622], [0.569, 9.319, 8.81], [6.514, 10.289, 7.861], [3.164, 0.841, 9.623], [8.981, 5.684, 14.123], [5.875, 8.82, 9.974], [9.116, 2.86, 12.9], [1.13, 6.705, 14.89], [6.81, 8.898, 8.678], [7.03, 7.95, 19.787], [5.598, 1.404, 5.998], [8.342, 9.025, 9.312], [6.651, 0.181, 6.262], [6.735, 7.722, 7.568], [9.37, 0.597, 8.014], [1.076, 8.13, 15.7], [8.494, 4.187, 7.708], [1.124, 5.967, 8.486], [9.398, 8.479, 7.061], [2.342, 7.92, 7.339], [1.857, 1.486, 6.973], [9.624, 4.095, 10.3], [4.656, 1.247, 9.939], [4.909, 6.74, 11.121], [3.864, 5.616, 14.074], [7.057, 4.287, 8.408], [9.321, 6.963, 17.32], [2.818, 5.676, 6.269], [5.484, 4.293, 8.752], [-0.157, 1.948, 13.387], [4.62, 2.615, 6.495], [8.17, 0.663, 5.826], [8.886, 5.684, 7.291], [5.169, 8.294, 11.33], [9.482, 4.442, 13.224], [6.75, 8.387, 15.152], [1.88, 10.378, 6.741], [8.521, 5.144, 15.562], [9.008, 2.906, 11.251], [1.447, 5.649, 10.059], [4.791, 5.529, 7.958], [4.268, 5.284, 11.108], [3.816, 9.072, 11.722], [1.972, 9.331, 7.974], [1.638, 6.504, 7.019], [8.886, 5.51, 10.469], [0.982, 5.364, 15.769], [6.486, 7.462, 13.878], [9.27, 1.555, 6.691], [6.573, 7.714, 5.948], [1.088, 6.895, 10.974], [0.367, 1.914, 6.414], [4.869, 4.063, 5.763], [2.314, 0.028, 13.558], [4.868, 2.918, 8.097], [9.285, 6.987, 6.409], [3.149, 9.836, 8.966], [3.974, 4.824, 12.629], [9.59, 3.572, 8.736], [6.321, 9.27, 5.476], [3.36, 0.024, 12.318], [9.541, 9.507, 8.317], [2.493, 0.802, 11.143], [3.066, 2.214, 6.176], [3.005, 5.229, 10.152], [0.346, 6.641, 6.018], [1.78, 2.651, 19.888], [7.986, 3.941, 20.044], [9.961, 0.204, 20.546], [3.036, 0.399, 22.606], [7.276, 1.333, 17.861], [8.286, 9.49, 22.127], [3.321, 8.19, 17.884], [6.535, 7.086, 24.141], [8.537, 9.166, 20.086], [6.283, 2.942, 19.873], [-0.05, 8.296, 19.689], [9.376, 1.278, 17.945], [10.036, 5.646, 22.617], [3.032, 4.272, 24.091], [8.289, 2.982, 23.714], [2.19, 2.284, 15.623], [4.787, 8.233, 23.712], [1.742, 9.498, 17.96], [1.287, 6.762, 22.325], [4.785, 1.517, 22.321], [4.786, 6.765, 22.323], [3.034, 9.523, 24.074], [8.814, 9.719, 18.232], [3.367, 3.47, 16.876], [4.452, 1.804, 17.212], [2.775, 0.702, 20.561], [2.525, 6.56, 14.054], [7.974, 4.835, 18.311], [10.034, 7.085, 24.14], [3.036, 5.646, 22.618], [4.656, 9.826, 18.677], [4.754, 4.622, 19.825], [6.513, 5.412, 20.546], [0.984, 1.246, 18.748], [6.535, 5.649, 22.614], [5.225, 8.697, 20.172], [10.04, 1.832, 24.134], [3.828, 4.514, 15.23], [8.286, 8.236, 23.712], [4.733, 4.609, 17.874], [8.291, 4.241, 22.134], [1.29, 1.516, 22.315], [1.282, 9.488, 22.127], [4.693, 7.154, 18.898], [6.538, 9.528, 24.084], [2.731, 8.372, 20.072], [4.792, 9.489, 22.128], [10.041, 4.274, 24.092], [5.576, 1.31, 18.844], [3.036, 1.829, 24.141], [9.556, 2.889, 19.334], [10.236, 5.57, 20.396], [4.782, 4.238, 22.135], [4.786, 2.982, 23.716], [6.537, -0.018, 20.414], [6.537, 4.275, 24.086], [-0.107, 8.549, 17.429], [1.357, 6.685, 20.007], [1.354, 10.003, 19.93], [2.974, 5.503, 20.503], [8.285, 6.765, 22.323], [10.038, 0.397, 22.608], [6.536, 1.835, 24.137], [1.286, 8.232, 23.712], [6.536, 0.4, 22.609], [3.039, 7.082, 24.143], [10.036, 9.526, 24.082], [8.288, 1.516, 22.321], [10.312, -0.034, 16.479], [9.388, 2.701, 16.583], [1.289, 2.981, 23.713], [1.286, 4.237, 22.132], [6.96, 6.71, 17.525], [1.925, 0.105, 15.768], [7.279, 3.123, 15.721], [9.524, 7.423, 11.339], [5.188, 6.537, 14.192], [5.589, -0.212, 15.27], [1.858, 2.713, 13.243], [6.209, 8.425, 12.579], [4.707, 0.762, 12.872], [1.747, 3.794, 18.216], [6.263, 1.48, 11.371], [7.696, 2.478, 13.576], [1.657, 6.856, 18.07], [-0.262, 6.751, 13.99], [7.727, 6.501, 13.463], [3.797, 9.145, 16.162], [10.12, 4.747, 17.422], [3.718, 2.837, 19.677]]}, "run_times": ["melt and quench of 2 cells with the learned potential PET-MAD, 64 runs (162 atoms): 2,107 to 6,017 s each on 4 vCPUs (AMD EPYC, Intel Xeon).", "r²SCAN relaxation, 128 runs (162 atoms): 150 to 1,161 s each on 16 vCPUs (AMD EPYC, Intel Xeon).", "HSE06 single point, 4 runs (162 atoms): 513 to 1,019 s each on 16 vCPUs (AMD EPYC, Intel Xeon)."]}